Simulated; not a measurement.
{"formula": "C12H12AgNO3S", "space_group": "P2_1", "property": "orbital make-up of the electronic states", "method": {"name": "r²SCAN+rVV10, with Löwdin's projections of the states", "program": "our DFT code", "known_error": "In our tests on 61 crystals, our DFT code and VASP agreed within 0.05 eV on a centre and 1 point on a share nine times in ten, but another choice of orbitals often changes a share by 10 to 60% of itself, and typically moves a centre by 0.1 eV, or by 0.3 for an early metal's d and 0.7 for a metal's p."}, "notes": ["Our DFT code projects the states on free atoms' orbitals, made orthogonal by Löwdin's method, and our own script averages over energy, so counts and shares are approximate.", "A shell's centre is the mean energy of the middle 80% of its filled states, over all its element's atoms, and its marks are the means around their 10% and 90% points. Its count includes its share of the bonds, so a formally empty shell has one too.", "Energies are from the valence-band top, and states are counted down to −12 eV. A shell may have gaps between its marks, so its centre is a mean and needn't be a level. Weight in a distant band can pull a mark far out, and the centre too.", "The shares of the highest filled and the lowest empty state are means over any states that are degenerate with them. Those within 0.3 eV can differ, since a flatter band nearby can outweigh that state.", "The rest of the states lies in shells that aren't named, such as most elements' outer s, or in no orbital, as between the atoms. Most metals' empty p shells aren't projected on, so their neighbours' counts and shares take in part of that weight.", "The remaining notes are on the crystal's structure and ground state.", "r²SCAN+rVV10 puts Cu's and Ag's filled d levels too high, so such a compound's gap is typically 0.6 to 1.1 eV too narrow, and can close."], "caution": "Some of these results are doubtful; see the notes after them.", "structure": {"cell": {"a": 8.856, "b": 5.466, "c": 12.088, "beta": 94.31}, "sites": [["Ag", "2a", 0.1972, -0.0165, 0.0465], ["C", "2a", 0.016, 0.7101, 0.6437], ["C", "2a", 0.0242, 0.9285, 0.7027], ["C", "2a", 0.116, 0.6695, 0.5623], ["C", "2a", 0.1323, 0.1037, 0.6815], ["C", "2a", 0.2259, 0.8419, 0.5401], ["C", "2a", 0.2326, 0.0589, 0.6013], ["C", "2a", 0.2564, 0.4408, 0.9108], ["C", "2a", 0.3333, 0.7991, 0.4518], ["C", "2a", 0.3194, 0.6047, 0.8398], ["C", "2a", 0.4516, 0.1676, 0.895], ["C", "2a", 0.4537, 0.5444, 0.7943], ["C", "2a", 0.479, 0.8206, 0.1776], ["O", "2a", 0.0188, 0.3447, 0.0915], ["O", "2a", 0.0989, 0.7395, 0.1719], ["O", "2a", 0.2413, 0.3646, 0.2217], ["N", "2a", 0.3212, 0.2252, 0.9386], ["H", "2a", 0.0671, 0.0731, 0.3383], ["H", "2a", 0.1078, 0.501, 0.5151], ["H", "2a", 0.1366, 0.2739, 0.7272], ["H", "2a", 0.1496, 0.4797, 0.9454], ["H", "2a", 0.3115, 0.6255, 0.409], ["H", "2a", 0.2614, 0.7751, 0.8201], ["H", "2a", 0.3164, 0.1969, 0.585], ["H", "2a", 0.3237, 0.9453, 0.3898], ["H", "2a", 0.3764, 0.7601, 0.2124], ["H", "2a", 0.4506, 0.7998, 0.4875], ["H", "2a", 0.4936, 0.1698, 0.2606], ["H", "2a", 0.5014, -0.0078, 0.9184], ["S", "2a", 0.0946, 0.4721, 0.1878]], "relaxed_in": "r²SCAN+rVV10", "starting_structure": "a measured one from the Crystallography Open Database"}, "values": {"filled_shells": {"Ag 4d": {"electrons_per_atom": 9.9, "centre_eV": -1.66, "lower_mark_eV": -3.2, "upper_mark_eV": -0.5}, "C 2p": {"electrons_per_atom": 2.9, "centre_eV": -5.16, "lower_mark_eV": -9.8, "upper_mark_eV": -1.6}, "O 2p": {"electrons_per_atom": 4.9, "centre_eV": -3.76, "lower_mark_eV": -7.4, "upper_mark_eV": -1.3}, "N 2p": {"electrons_per_atom": 3.6, "centre_eV": -5.07, "lower_mark_eV": -10.4, "upper_mark_eV": -1.6}, "H 1s": {"electrons_per_atom": 0.7, "centre_eV": -6.05, "lower_mark_eV": -10.3, "upper_mark_eV": -3.4}, "S 3p": {"electrons_per_atom": 1.4, "centre_eV": -7.06, "lower_mark_eV": -9.7, "upper_mark_eV": -4.6}}, "shares_within_0.3_eV_of_the_valence_band_top_percent": {"Ag 4d": 55, "O 2p": 13, "N 2p": 12, "C 2p": 7, "H 1s": 1, "the rest": 11}, "shares_within_0.3_eV_of_the_conduction_band_bottom_percent": {"C 2p": 65, "N 2p": 23, "Ag 4d": 2, "O 2p": 1, "the rest": 9}, "shares_of_the_highest_filled_state_percent": {"Ag 4d": 57, "N 2p": 12, "O 2p": 12, "C 2p": 7, "H 1s": 1, "the rest": 11}, "shares_of_the_lowest_empty_state_percent": {"C 2p": 65, "N 2p": 22, "Ag 4d": 2, "H 1s": 1, "O 2p": 1, "the rest": 10}}, "ground_state": {"method": "r²SCAN+rVV10", "program": "our DFT code", "energy_above_hull_meV_per_atom": 219, "magnetic_order": "none"}, "notes_on_the_results": {"notes": ["What a shell has below the lowest energy that is counted, as in the 2s bands of N, O and F, is left out, so its count can be short. That limit may run through a band here, so the marks and centres of N 2p and H 1s may depend on it.", "The remaining notes are on the crystal's structure and ground state.", "Its volume ends 7% smaller than in the measured structure from which it began. The calculation leaves out thermal and zero-point expansion."]}, "run_times": {"this_property": ["Our DFT code, r²SCAN+rVV10 single point with density of states (60 atoms, 45 k-points, 350-point k-mesh for the density of states): 3.4 min on 16 vCPUs (AMD EPYC)."]}}